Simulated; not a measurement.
{"formula": "C22H14Br2N2", "space_group": "Pnc2", "property": "relaxed structure and formation energy", "method": {"name": "r²SCAN+rVV10", "program": "dft", "known_error": "On molecular and organic crystals with hydrogen in our tests, none with a Hubbard U, it put 14 formation energies 0.1 eV per atom below their measured enthalpies, and made volumes 5% too small, on average. Its competing phases and elements may have used any of our builds. Put on one zero, their energies agreed within 0.13 meV per atom in nine of ten, but about one magnetic run in fifty ended in another state."}, "notes": ["The hull is built from a list of measured and predicted phases of these elements, in the same method. Most of those were relaxed by a learned potential and then loosely by DFT, which in a few left the potential's cell as it was.", "The formation energy leaves out zero-point energy, which matters with so much hydrogen.", "The cohesive energy is relative to free atoms, and not to free molecules.", "An organic compound can lie far above the hull and still keep, since its bonds change only over high barriers.", "The groups are judged by their atoms' distances, and leave out bonds to metals.", "A label such as C1 counts that element's sites, in the structure's order.", "The formation energy is relative to graphite, H₂ molecules, N₂ molecules and solid Br₂.", "Our list of phases has no other structure of this formula, so none was compared.", "In a crystal of molecules, the gap in r²SCAN+rVV10 was typically 35 to 45% narrower than by G₀W₀ in our tests."], "values": {"formation_energy_eV_per_atom": 0.061, "energy_above_hull_meV_per_atom": 289, "cohesive_energy_eV_per_atom": 5.31, "band_gap_eV": 3.37, "gap_is_direct": false, "least_direct_gap_eV": 3.47, "density_g_per_cm3": 1.76, "volume_Å3_per_atom": 11.0, "magnetic_order": "none", "covalent_groups_of_non_metals_per_formula_unit": {"C22H14Br2N2": 1}, "dimensions_of_bonding": 0, "is_polar": true, "nearest_neighbours_Å": {"C–H": 1.08, "C–N": 1.33, "C–C": 1.39, "C–Br": 1.9}, "neighbours": {"C1, C3 and C4": "3 C at 1.39 to 1.48 Å", "C2, C6, C8, C10 and C11": "1 H at 1.08 to 1.09 Å and 2 C at 1.39 to 1.40 Å (C–C–C 120°)", "C5 and C9": "1 H at 1.09 Å, 1 N at 1.33 Å and 1 C at 1.39 to 1.40 Å (N–C–C 122 to 124°)", "C7": "2 C at 1.39 Å (121° apart) and 1 Br at 1.90 Å", "H1, H2, H3, H4, H5, H6 and H7": "1 C at 1.08 to 1.09 Å", "N": "2 C at 1.33 Å (118° apart)", "Br": "1 C at 1.90 Å"}, "lowest_mixture_of_other_formulas": [{"formula": "C", "share_of_atoms": 0.512}, {"formula": "NH4Br", "space_group": "P-43m", "share_of_atoms": 0.3, "formation_energy_eV_per_atom": -0.6, "structure_is_from": "the Materials Project"}, {"formula": "CH4", "space_group": "I-43m", "share_of_atoms": 0.188, "formation_energy_eV_per_atom": -0.258, "structure_is_from": "the Materials Project"}], "energy_above_that_mixture_meV_per_atom": 289}, "structure": {"cell": {"a": 7.677, "b": 11.118, "c": 10.311}, "sites": [["C", "4c", 0.0465, 0.1409, 0], ["C", "4c", 0.0423, 0.6387, 0.2694], ["C", "4c", 0.0602, 0.0522, 0.0967], ["C", "4c", 0.0908, 0.6387, 0.3999], ["C", "4c", 0.1717, 0.232, 0.9977], ["C", "4c", 0.168, 0.6326, 0.1729], ["C", "4c", 0.1976, 0.0636, 0.1841], ["C", "4c", 0.2678, 0.6365, 0.4321], ["C", "4c", 0.3163, 0.1574, 0.1733], ["C", "4c", 0.3436, 0.6284, 0.205], ["C", "4c", 0.393, 0.6319, 0.335], ["H", "4c", 0.0948, 0.1387, 0.744], ["H", "4c", 0.1279, 0.6296, 0.0722], ["H", "4c", 0.1623, 0.1979, 0.4246], ["H", "4c", 0.3073, 0.64, 0.5331], ["H", "4c", 0.4248, 0.1646, 0.2404], ["H", "4c", 0.4425, 0.6245, 0.1301], ["H", "4c", 0.4702, 0.13, 0.8609], ["N", "4c", 0.3035, 0.2406, 0.0809], ["Br", "4c", 0.2342, 0.553, 0.8154]], "relaxed_in": "r²SCAN+rVV10", "before_relaxation": {"source": "a measured one from the Crystallography Open Database", "space_group": "Pnc2", "cell": {"a": 7.742, "b": 11.294, "c": 10.329}, "sites": [["C", "4c", 0.0434, 0.1401, 0], ["C", "4c", 0.0493, 0.6368, 0.2687], ["C", "4c", 0.0593, 0.0517, 0.0934], ["C", "4c", 0.0956, 0.6391, 0.4005], ["C", "4c", 0.1658, 0.231, 0.9978], ["C", "4c", 0.1736, 0.6316, 0.1755], ["C", "4c", 0.1948, 0.0626, 0.181], ["C", "4c", 0.2681, 0.6385, 0.432], ["C", "4c", 0.3097, 0.1561, 0.1712], ["C", "4c", 0.3473, 0.6294, 0.2098], ["C", "4c", 0.3933, 0.634, 0.3365], ["H", "4c", 0.0692, 0.1389, 0.7446], ["H", "4c", 0.1415, 0.6295, 0.0868], ["H", "4c", 0.1548, 0.2099, 0.4329], ["H", "4c", 0.3018, 0.6413, 0.5204], ["H", "4c", 0.4017, 0.1604, 0.2318], ["H", "4c", 0.4336, 0.6246, 0.1447], ["H", "4c", 0.488, 0.1341, 0.8597], ["N", "4c", 0.298, 0.2401, 0.0815], ["Br", "4c", 0.233, 0.5529, 0.8097]]}}, "measured": ["Measured at 110 K: a = 7.742 Å, b = 11.294 Å and c = 10.329 Å (Mamane et al., The Journal of organic chemistry, 2012; COD 4037601). The relaxed volume is 2.5% smaller. In the measured cell, the relaxed fractional coordinates put every atom but H within 0.07 Å of its measured place, and every H within 0.21 Å. A measured place of H is often rough, above all where it was found with X-rays, which hardly see H and put it too near the atom that it is bonded to."], "notes_on_the_results": {"notes": ["DFT reaches this structure both by itself and after a learned potential has taken the relaxation's first steps. No distortion of lower symmetry was looked for, except any that an order of spins or orbitals brings, so the crystal may be unstable against one.", "The strongest bonds, judged by their lengths, form separate C₂₂H₁₄N₂Br₂ groups, and the shortest contact between those is H–N at 2.51 Å. Between atoms other than H it is C–N at 3.33 Å.", "No moments survive from a start with parallel spins.", "The band gap is indirect, from Γ to the zone-boundary point k = (0.5, 0, 0). The least direct gap lies at Γ. Here k is in the reciprocal axes of the conventional cell."]}, "run_times": {"relaxation_and_ground_state": ["The learned potential PET-MAD, first guess at the structure, which DFT may not use (80 atoms): 45 s on 4 vCPUs (AMD EPYC).", "r²SCAN+rVV10 single point, 2 runs (80 atoms, 12 k-points, spin-polarised): 36 to 47 s each on 16 vCPUs (Intel Xeon).", "r²SCAN+rVV10 relaxation, 4 runs (80 atoms): from 16 s (12 k-points, 4 steps) to 46 s (54 k-points, 2 steps) on 16 vCPUs, summing to 1.8 min.", "r²SCAN+rVV10 single point with band energies, 2 runs (80 atoms, 12 k-points): 17 s (bands at 8 k-points) and 30 s (bands at 48 k-points) on 16 vCPUs (AMD EPYC).", "Together these used 66 vCPU-minutes."]}}